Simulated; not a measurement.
{"formula": "AgInW2O8", "space_group": "P2/c", "property": "Seebeck coefficient against doping and temperature", "of": {"carriers": "electrons"}, "method": {"name": "Boltzmann equation at a constant relaxation time, on r²SCAN's bands with spin–orbit coupling", "program": "The DFT code and BoltzTraP2 26.3.1", "known_error": "In our only tests with gaps over 1 eV in r²SCAN, on three oxides and TiCoSb, whose gaps reach 2.2 eV, it fell short of all 14 measured coefficients, typically by a third. Our checks add no k-points between the lines that a note describes, so a value can occasionally be off by several times what they show, above all where many bands cross near an edge, as in a supercell."}, "notes": ["Each mass is that of one parabolic band with as many electrons and the same conductivity or Seebeck coefficient.", "The values without an axis are for grains of all orientations side by side. In so low a symmetry the axes are the conductivity's principal ones, which are found anew at each doping and temperature.", "While one sign of carrier conducts, the coefficient depends on how the relaxation time changes with energy, and not on its length. The second set of values has scattering in proportion to the density of states, which in doped crystals missed measurements by more, nearly always falling short, and sometimes had the wrong sign.", "Doping only moves the Fermi level in the static crystal's bands, which is crude at 10²¹ per cm³. Phonon drag and polarons are left out, and whether the crystal can be so doped or so heated isn't calculated.", "The remaining notes are on the crystal's structure and ground state.", "r²SCAN puts Cu's and Ag's filled d levels too high, so such a compound's gap is typically 0.8 to 1.5 eV too narrow, and can close."], "caution": "Some of these results are doubtful; see the notes after them.", "values": {"net_doping_per_cm3": [1e+18, 1e+19, 1e+20, 1e+21], "seebeck_coefficient_microvolt_per_K": {"300 K": [-726, -528, -332, -147], "600 K": [-792, -594, -396, -198], "900 K": [-817, -618, -420, -220]}, "seebeck_coefficient_with_scattering_by_density_of_states_microvolt_per_K": {"300 K": [-670, -472, -278, -119], "600 K": [-770, -571, -374, -186], "900 K": [-811, -612, -414, -219]}, "seebeck_coefficient_by_axis_microvolt_per_K": {"best conducting": {"300 K": [-738, -540, -344, -167], "600 K": [-806, -607, -409, -211], "900 K": [-823, -625, -426, -225]}, "second": {"300 K": [-722, -524, -326, -127], "600 K": [-778, -580, -381, -184], "900 K": [-813, -614, -416, -218]}, "third": {"300 K": [-701, -503, -306, -120], "600 K": [-766, -568, -370, -174], "900 K": [-795, -597, -398, -199]}}, "conductivity_over_relaxation_time_1e18_per_ohm_m_s": {"300 K": [0.0061, 0.061, 0.6, 5.2], "600 K": [0.0046, 0.045, 0.45, 4.2], "900 K": [0.0037, 0.037, 0.37, 3.5]}, "conductivity_over_relaxation_time_by_axis_1e18_per_ohm_m_s": {"best conducting": {"300 K": [0.0093, 0.093, 0.91, 8.4], "600 K": [0.0078, 0.078, 0.78, 7.5], "900 K": [0.0067, 0.067, 0.67, 6.4]}, "second": {"300 K": [0.0058, 0.058, 0.57, 5.0], "600 K": [0.0039, 0.039, 0.39, 3.5], "900 K": [0.003, 0.03, 0.3, 2.8]}, "third": {"300 K": [0.0032, 0.032, 0.31, 2.4], "600 K": [0.0019, 0.019, 0.19, 1.7], "900 K": [0.0014, 0.014, 0.14, 1.3]}}, "fermi_level_above_the_conduction_band_bottom_eV": {"300 K": [-0.16, -0.1, -0.04, 0.04], "600 K": [-0.37, -0.25, -0.13, 0.0], "900 K": [-0.6, -0.42, -0.24, -0.05]}, "conductivity_mass_in_electron_masses": {"300 K": [4.6, 4.6, 4.7, 5.4], "600 K": [6.2, 6.2, 6.2, 6.7], "900 K": [7.6, 7.6, 7.6, 8.1]}, "seebeck_mass_in_electron_masses": {"300 K": [6.1, 6.1, 6.1, 5.9], "600 K": [5.1, 5.1, 5.0, 4.7], "900 K": [4.1, 4.1, 4.1, 3.8]}, "highest_power_factor_over_relaxation_time_1e10_W_per_m_K2_s": {"300 K": 12, "600 K": 17, "900 K": 17}, "doping_at_that_power_factor_per_cm3": {"300 K": 7e+20, "600 K": 1e+21, "900 K": 1e+21}, "seebeck_coefficient_at_that_power_factor_microvolt_per_K": {"300 K": -170, "600 K": -198, "900 K": -220}, "gap_of_these_bands_eV": 2.33}, "structure": {"cell": {"a": 10.271, "b": 5.84, "c": 5.039, "beta": 90.84}, "sites": [["Ag", "2e", 0, 0.186, 0.25], ["In", "2f", 0.5, 0.1858, 0.25], ["W", "4g", 0.2597, 0.3223, 0.7549], ["O", "4g", 0.1476, 0.1319, 0.6197], ["O", "4g", 0.1714, 0.4051, 0.0622], ["O", "4g", 0.369, 0.3961, 0.4514], ["O", "4g", 0.3847, 0.1234, 0.8963]], "relaxed_in": "r²SCAN", "starting_structure": "a calculated one from the Materials Project"}, "ground_state": {"method": "r²SCAN", "program": "dft", "energy_above_hull_meV_per_atom": 0, "magnetic_order": "none"}, "notes_on_the_results": {"notes": ["The bands have a gap of 2.33 eV, against a gap of 2.41 eV without spin–orbit coupling.", "Within 0.3 eV of their bottom, the conduction bands have minima at a point near k = (0.17, 0.5, −0.25) (2 valleys), at the zone-boundary point k = (0.5, 0, −0.5) (one valley, 0.14 eV higher) and at a point near k = (0.42, 0.35, −0.21) (2 valleys, 0.16 eV higher). Here k is in the reciprocal axes of the conventional cell. Valleys with a barrier of under 15 meV between them count as one. Where two bands cross, the interpolation can make the crossing look like a valley.", "The sums count the calculated bands' states within 1.2 eV of the band edges, with BoltzTraP2's limit on the Fermi function's argument (fd._FD_XMAX) set to 60. For the second set, our script finds the mean squared velocity at each energy in bins of 0.005 meV, on up to eight randomly shifted k-meshes.", "BoltzTraP2 interpolated the bands from 1,875 k-points that symmetry leaves distinct, and misses further points near the edges by about 1 meV. The crystal's lattice planes lie up to 10.3 Å apart, so each k-point near a band edge was put on a line of 16 across the zone, at right angles to those planes. As a check, the sums were repeated with lines of half as many, and with a Fourier series that is smoother from one line to the next, each time with other random shifts. That changes the given tables of Seebeck coefficients and conductivities by 1% or less, with a coefficient's size taken as at least 86 μV/K and at most 500.", "The highest power factor is sought among the dopings of 10¹⁷ to 10²¹ per cm³ that give the coefficient the carriers' own sign, and leave the Fermi level within 0.5 eV of the gap. At 600 and 900 K it is still rising at one of those limits."]}, "run_times": {"this_property": ["r²SCAN+SOC single point with band energies, 3 runs (24 atoms, 36 k-points): from 31 s (bands at 45 k-points) to 52 s (bands at 90 k-points) on 16 vCPUs (AMD EPYC), summing to 2.2 min.", "r²SCAN+SOC single point with band energies, 10 runs (24 atoms, 36 k-points): from 79 s (bands at 170 k-points) to 9.8 min (bands at 169 k-points) on 16 vCPUs (Intel Xeon), summing to 40 min.", "BoltzTraP2, band interpolation and Boltzmann transport, 3 runs (24 atoms, 16 bands): from 20 s (943 irreducible k-points) to 38 s (1,875 irreducible k-points) on 4 vCPUs, summing to 80 s.", "BoltzTraP2, band interpolation and search for valleys (24 atoms, 16 bands, 185 irreducible k-points): 2 s on 4 vCPUs (Intel Xeon).", "Together these used 11 vCPU-hours."]}}